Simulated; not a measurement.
{"material": "AuIn₂ with Al on 6 of 14 In sites", "family": "alloyed compounds of solder joints and wire bonds", "design": {"compound": "AuIn2", "pad_additive": "none", "pad_percent": 30, "solder_additive": "Al", "solder_percent": 40}, "formula": "Au7In8Al6", "started_from": "a measured structure of the plain compound (Wyckoff, Crystal Structures, volume 1, 1963; Crystallography Open Database 9009001)", "space_group_of_that_start": "Fm-3m", "method": "r²SCAN, at 0 K, with the cell and atoms relaxed and without spin–orbit coupling", "check_against_measurements": {"summary": "For plain compounds the change of volume passed its check against diffraction, where differences between two missed by 1.6 percentage points (root mean square, 106 crystals), or 2.1 for those of Fe and Co (19). So did an additive's effect on it in alloys without Fe or Co, missing by 0.8 in 10 series. The heat was compared with calorimetry on 52 crystals, and on 11 additions, whose effects it missed by 3.7 kJ for each mole of atoms, against a bar of 2.5, and the energy above rivals is unchecked.", "properties": {"change of volume": {"bar": "missed, with an error in an additive's effect of 1.01 percentage points in alloys with Fe or Co, the only ones that missed, against a bar of 1 and 1.7 for predicting no change", "least_change_taken_as_resolved": "2.2 percentage points"}, "heat of reaction": {"bar": "missed, with an error in a change of 11 kJ for each mole of atoms, against a bar of 8 and 27 for predicting no change", "least_change_taken_as_resolved": "11.1 kJ/mol of atoms"}}}, "warnings": "The compound is in the lowest of the ordered structures that were tried, which isn't always the one that is known, and it may form only when hot or under pressure. Most measured compounds of Cu, Ni, Fe and Co give out more heat than is calculated, so a positive heat needn't mean that one doesn't form. The rivals are the elements and a list of binary compounds, calculated in the same way, with no solid solutions or ternary compounds. Phonons aren't tested.", "volume_change_on_forming_from_the_solid_elements_percent": 3.2, "heat_of_formation_kJ_per_mole_of_atoms": -33.21, "energy_above_its_rivals_kJ_per_mole_of_atoms": 3.98, "rivals_lowest_mixture_by_shares_of_the_atoms": {"AuAl2": 0.429, "AuIn2": 0.571}, "largest_move_of_an_atom_on_relaxing_angstrom": 0.24, "largest_strain_of_the_cells_shape_percent": 0.5, "passes_the_test_of_stability": true, "test_of_stability": "On relaxing, no atom moves by over 0.6 Å and the cell's shape strains by at most 12%. The crystal also lies at most 5 kJ for each mole of atoms above its rivals, or, if the compound without additives already lies above its own rivals, at most 5 kJ more than that.", "volume_cubic_angstrom_per_atom": 21.054, "density_g_per_cm3": 9.236, "structure_before_relaxing": {"cell_angstrom": [[5.9287, 3.423, 3.6593], [-5.9287, 3.423, 3.6593], [0.0, -6.8459, 3.6593]], "symbols": ["Au", "Al", "Al", "Au", "Al", "Al", "Au", "In", "Al", "Au", "Al", "In", "Au", "In", "In", "Au", "In", "In", "Au", "In", "In"], "fractional_positions": [[0.64286, 0.78571, 0.07143], [0.60714, 0.46429, 0.17857], [0.53571, 0.82143, 0.39286], [0.5, 0.5, 0.5], [0.46429, 0.17857, 0.60714], [0.39286, 0.53571, 0.82143], [0.92857, 0.35714, 0.21429], [0.89286, 0.03571, 0.32143], [0.82143, 0.39286, 0.53571], [0.21429, 0.92857, 0.35714], [0.17857, 0.60714, 0.46429], [0.10714, 0.96429, 0.67857], [0.07143, 0.64286, 0.78571], [0.03571, 0.32143, 0.89286], [0.96429, 0.67857, 0.10714], [0.35714, 0.21429, 0.92857], [0.32143, 0.89286, 0.03571], [0.25, 0.25, 0.25], [0.78571, 0.07143, 0.64286], [0.75, 0.75, 0.75], [0.67857, 0.10714, 0.96429]]}, "structure_after_relaxing": {"cell_angstrom": [[5.9292, 3.4232, 3.6306], [-5.9292, 3.4232, 3.6306], [0.0, -6.8465, 3.6306]], "symbols": ["Au", "Al", "Al", "Au", "Al", "Al", "Au", "In", "Al", "Au", "Al", "In", "Au", "In", "In", "Au", "In", "In", "Au", "In", "In"], "fractional_positions": [[0.62844, 0.75904, 0.07836], [0.60616, 0.46446, 0.18968], [0.53554, 0.81032, 0.39384], [0.5, 0.5, 0.5], [0.46446, 0.18968, 0.60616], [0.39384, 0.53554, 0.81032], [0.92164, 0.37156, 0.24096], [0.89393, 0.0292, 0.32125], [0.81032, 0.39384, 0.53554], [0.24096, 0.92164, 0.37156], [0.18968, 0.60616, 0.46446], [0.10607, 0.9708, 0.67875], [0.07836, 0.62844, 0.75904], [0.0292, 0.32125, 0.89393], [0.9708, 0.67875, 0.10607], [0.37156, 0.24096, 0.92164], [0.32125, 0.89393, 0.0292], [0.24771, 0.24771, 0.24771], [0.75904, 0.07836, 0.62844], [0.75229, 0.75229, 0.75229], [0.67875, 0.10607, 0.9708]]}, "additives_sites": "One ordered arrangement, the lowest that the learned potential PET-MAD found on relaxing candidates. It also gave the starting volume.", "unused_percentage": "Where the design's additive is \"none\", nothing is added, and the percentage beside it has no effect.", "run_times": ["search of arrangements with the learned potential PET-MAD (21 atoms): 110 s on 16 vCPUs (AMD EPYC).", "r²SCAN relaxation of the cell, 2 runs (21 atoms): 125 to 189 s each on 16 vCPUs (Intel Xeon).", "r²SCAN bands in the DFT code (21 atoms): 33 s on 16 vCPUs (Intel Xeon)."]}